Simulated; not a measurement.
{"formula": "ZnAl2Se2S2", "space_group": "C2", "property": "band gap under pressure", "method": {"name": "r²SCAN, from cells of slightly less and more volume with the shape and atoms relaxed, at 0 K", "program": "dft", "known_error": "In our tests of r²SCAN on nine mostly stiff crystals without moments, the gap's dE/d ln V was on average 1.0 eV from the measured one and its dE/dP 7 meV per GPa, though a soft crystal's error per GPa can be many times that."}, "notes": ["The remaining notes are on the crystal's structure and ground state.", "The gap in r²SCAN is typically 20 to 30% too narrow, by our tests."], "caution": "Some of these results are doubtful; see the notes after them.", "structure": {"cell": {"a": 7.628, "b": 10.602, "c": 5.439, "beta": 134.18}, "sites": [["Zn", "2a", 0, 0, 0], ["Al", "2a", 0, 0.4998, 0], ["Al", "2b", 0, 0.7402, 0.5], ["Se", "4c", 0.2345, 0.3641, 0.4903], ["S", "4c", 0.2372, 0.624, 0.9884]], "relaxed_in": "r²SCAN", "starting_structure": "a calculated one from the Materials Project"}, "values": {"gap_slope_with_pressure_meV_per_GPa": null, "gap_slope_with_log_volume_eV": null, "least_direct_gap_slope_with_log_volume_eV": null, "hydrostatic_bulk_modulus_GPa": 48.0}, "ground_state": {"method": "r²SCAN", "program": "dft", "energy_above_hull_meV_per_atom": 9, "band_gap_eV": 3.01, "magnetic_order": "none"}, "notes_on_the_results": {"notes": ["With 2% less and more volume (steps of 0.02 in ln V), and the shape and atoms relaxed, the pressure changes by +1.00 and −0.92 GPa, which is a bulk modulus of 48.0 GPa. Each 1% of volume changes a by 0.32%, b by 0.29% and c by 0.34%, and the angles too.", "The r²SCAN gap changes by +56 meV when squeezed and by −83 meV when stretched. Those make no single slope. The squeezed side alone gives a dE/d ln V of −2.80 eV and the stretched side −4.15, and neither counts as a result.", "The least direct gap changes by +38 meV when squeezed and by −66 meV when stretched. Those make no single slope. The squeezed side alone gives a dE/d ln V of −1.88 eV and the stretched side −3.32, and neither counts as a result.", "The remaining notes are on the crystal's structure and ground state.", "Learned potentials relaxed some other structures of this formula and put them higher, and DFT didn't calculate them, so one may still be lower."]}, "run_times": {"this_property": ["r²SCAN relaxation in a fixed cell, 9 runs (7 atoms, 245 k-points): from 8 s (1 step) to 25 s (4 steps) on 16 vCPUs (AMD EPYC), summing to 2.4 min.", "r²SCAN single point with band energies, 3 runs (7 atoms, bands at 45 k-points): from 11 s to 13 s (both of those: 75 k-points) on 4 vCPUs (AMD EPYC), summing to 36 s.", "Together these used 41 vCPU-minutes."]}}